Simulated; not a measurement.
{"formula": "Si3N4", "space_group": "P31c", "property": "point defect", "of": {"defect": "Zn on Si's site", "site": ["Si", "6c", 0.0863, 0.8329, 0.2921]}, "method": {"name": "HSE06 supercell at one k-point, with the atoms relaxed from where r²SCAN left them after a search in PBEsol, and corrected for its size, with r²SCAN's changes of energy in a larger supercell of 168 atoms", "program": "VASP 6.6.1, with our DFT code for the band gap and the permittivities, and pydefect 0.10.1 for the correction", "known_error": "This sort of defect wasn't checked systematically, but donors' levels deeper than 0.1 eV were 0.3 eV from measured ones on average, and anion vacancies' 0.5 eV; it binds localised holes less deeply than our study in r²SCAN, by up to 2 eV in the widest gaps; those tests had no larger supercell and no relaxation in the hybrid. This method failed a later check on impurities of many sorts, though it would have passed without the cases in Ge. It missed 11 of 52 measured levels, and we allowed at most a fifth. With each missed one put at a band edge, it was off by 17% of the gap on average, and a guess of mid-gap by 24%. That leaves out 54 more, which it hadn't settled or hadn't been run for. Of the 33 in hosts other than Ge it missed 2, and was off by 9%, against that guess's 24%."}, "notes": ["The remaining notes are on the crystal's structure and ground state.", "The gap in r²SCAN is typically 20 to 30% too narrow, by our tests."], "caution": "Some of these results are doubtful; see the notes after them.", "values": {"host_band_gap_eV": 6.13, "stable_charges": [0, -1, -2], "further_charges_may_be_stable": true, "transition_levels": [{"charges": "0/-1", "above_valence_band_eV": null, "below_conduction_band_eV": null}, {"charges": "-1/-2", "above_valence_band_eV": 1.58, "below_conduction_band_eV": 4.56}], "capture_of_a_carrier": {"charge_before": -1, "captures": "electron", "zero_phonon_line_eV": 4.56, "relaxation_energy_eV": 0.89, "mean_phonon_energy_meV": 93, "huang_rhys_factor": 9.6, "classical_barrier_to_nonradiative_capture_eV": 3.77, "emission_peak_if_radiative_eV": 3.67, "emission_width_at_300_K_eV": 0.7}}, "structure": {"cell": {"a": 7.752, "c": 5.62}, "sites": [["Si", "6c", 0.082, 0.5125, 0], ["Si", "6c", 0.0863, 0.8329, 0.2921], ["N", "2a", 0, 0, 0.2927], ["N", "2b", "1/3", "2/3", 0.9444], ["N", "6c", 0.0034, 0.6852, 0.0386], ["N", "6c", 0.0455, 0.3902, 0.2727]], "relaxed_in": "r²SCAN", "starting_structure": "a calculated one from the Materials Project"}, "ground_state": {"method": "r²SCAN", "program": "our DFT code", "energy_above_hull_meV_per_atom": 0, "magnetic_order": "none"}, "notes_on_the_results": {"notes": ["Charges from 0 to −2 were calculated, in a supercell of 84 atoms whose images lie 9.6 Å apart. There, at one mean-value k-point, away from Γ, VASP relaxed 37 defect structures with PBEsol, and then, with r²SCAN, the best at each charge that the defect held. A relaxation stops, often at its first step in the second functional, once it is predicted to gain under 4 meV more in the first or 8 meV in the second, and that gain is counted. One that runs out of steps may have up to 50 meV left. The size correction (after Kumagai and Oba) uses a static permittivity of 7.6 to 7.8 by axis. Each of two sites of Si had its own search through the charges. The numbers here are for the site Si2, on which the defect costs least in PBEsol at a charge of −2.", "VASP then relaxed the perfect cell and four of the defect's structures in HSE06, on the same lattice. The perfect cell's atoms moved by up to 0.01 Å, which gained 0.00 eV, and the defect's structures were given the same moves beforehand. The valence-band top is the perfect cell's highest level, moved by r²SCAN's step from its k-point to the true top, and the gap of 6.1 eV is HSE06's by our DFT code.", "With r²SCAN, VASP also relaxed the states that are stable or nearly so in a larger supercell, of 168 atoms whose images lie 13.4 Å apart, and corrected them likewise. That changed their energies by 0.00 eV at −1 and −0.01 eV at −2. HSE06 wasn't run in that cell, and its energies at those charges are given the same changes.", "As the Fermi level rises through the gap, the defect's charge goes from 0 to −1, then −2. (0/−1) isn't settled: at a charge of 0, a further hole may well be held like the one before it, but this method can't show by how much. (−1/−2) lies 1.58 eV above the valence-band top and 4.56 eV below the conduction-band bottom. It isn't known whether the defect can turn positive.", "Counting from the valence-band top, the study from r²SCAN's energies, in the same gap, has (0/−1) not settled; (−1/−2) at 1.97 eV. That study's energy at a charge of −1 isn't plain r²SCAN's, whose self-interaction tends to spread a carrier. The trapped hole's energy is taken from its orbital, as calculated in the same structure without that carrier.", "At a charge of −2, it has 4 N at 1.92 to 1.96 Å, where Si had 4 N at 1.73 Å. At a charge of −1, with one unpaired electron and 64% of the atoms' spin on one N, it has 4 N at 1.90 to 1.97 Å, where Si had 4 N at 1.73 Å.", "The defect's own relaxation in HSE06 gained 0.04 eV at −1 and 0.00 eV at −2. With self-interaction taken out, the study in r²SCAN traps a hole 1.97 eV from the valence-band top, at a charge of −1. Methods can differ by half an eV or more on such a carrier, even on one structure.", "At a charge of −1 the defect can capture an electron from the conduction-band bottom, which frees 4.56 eV. The atoms then move, by 1.2 amu^½ Å in mass-weighted distance, and give 0.89 eV to phonons, so the emission peaks at 3.67 eV. Of that relaxation, 0.24 eV is the correction for the cell's size, mostly for the ions' polarisation beyond it. The motion and its forces are only those within the cell. By the forces that set off that motion, the phonons' mean energy is 93 meV, and so the Huang–Rhys factor is 9.6. That makes the band 0.68 eV wide at half its height in the cold, and 0.70 eV at 300 K. The two states' parabolas cross 3.8 eV up, which is the classical barrier to capture without light. Any error in HSE06's gap passes into these energies. Stiff modes rule the phonons' mean energy, so the Huang–Rhys factor is a lower bound. In our one test, HSE06 put the emission of C in GaN 0.6 eV too low.", "The levels on the other site are only for information, and are from r²SCAN's energies in the first supercell, counted from HSE06's valence-band top. On Si1 it costs 0.17 eV more in mid-gap, and has (0/−1) unsettled at 1.12 eV; (−1/−2) at 2.07 eV.", "These further numbers aren't settled. A state at a charge of 0 isn't counted, since a carrier is held only weakly or loosely, and a distortion that wasn't calculated might trap it. If it is counted, then by HSE06's own states, at 0, −1 and −2, (0/−1) lies 0.86 eV above the valence-band top.", "No charge more negative than −2 was calculated, so any level at which this Zn takes electrons into its own s shell is missing. Only the nearest neighbours are listed, so longer bonds may be left out. An element's sites are numbered in the order in which the structure lists them.", "HSE06 often makes so wide a gap too narrow, by a few tenths of an eV or, in the widest, by over 2 eV, so levels may lie further from one edge or both than is given, and one just inside the true gap may be missed.", "Another form of this crystal is 3 meV per atom lower, so this one may be unstable to a distortion that this supercell can't hold.", "The functionals r²SCAN and HSE06 agree that this defect can turn negative (an acceptor level), and that it is stable at a charge of 0, −1 and −2. A level counts here however deep it is, and needn't dope the crystal. Further charges may be stable in each. The one level that can be compared is (−1/−2): r²SCAN and HSE06 put it 32% and 26% of the way up their gaps, and differ by 6% of the gap. Levels that aren't settled in r²SCAN or HSE06 are left out of this comparison, and the functionals may differ more on those. These results aren't independent: the hybrid starts from r²SCAN's structures and spins and tries no other charge, and r²SCAN takes HSE06's band edges. The defect wasn't calculated in DD-RSH-CAM.", "Across a series of dopants on Si's site in this crystal, r²SCAN, HSE06 and DD-RSH-CAM mostly agree on the trend of the levels that all three give as values. Among 11 dopants, 38 pairs of those levels have the same charges and lie at least 5% of the gap apart in some functional, and all three put 37 of these pairs in the same order. That leaves out any level that one of them doesn't settle, on which they may agree less. On whether a dopant can turn positive, negative, both or neither anywhere in the gap, they agree for 6 of the 7 whose stable charges all three give."]}, "run_times": {"this_property": ["Our DFT code, r²SCAN single point (28 atoms, 36 k-points): 8 s on 4 vCPUs (AMD EPYC).", "Our DFT code, HSE06 single point with band energies (28 atoms, 24 k-points, bands at 1 k-point): 51 s on 16 vCPUs (AMD EPYC).", "Our DFT code, r²SCAN single point with band energies (28 atoms, 80 k-points, bands at 4 k-points): 10 s on 4 vCPUs (AMD EPYC).", "Our DFT code, r²SCAN DFPT Γ-point phonons, permittivity and Born charges with their ground state (28 atoms, 36 k-points, further k-points of its own for the field's response): 52 s on 16 vCPUs (AMD EPYC).", "pydefect, finite-size charge corrections, 35 runs: 2 to 6 s each on 4 vCPUs (AMD EPYC), summing to 1.9 min.", "Its runs, timed or not, include those on the perfect crystal, and the semilocal search for the defect's structures."]}}